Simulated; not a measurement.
{"formula": "ZnSiP2", "space_group": "I-42d", "property": "the elastic constants, and the bulk, shear and Young's moduli", "method": {"name": "small strains, starting from the crystal as relaxed in r²SCAN", "program": "VASP 6.6.1", "run_in": "r²SCAN", "as_run": ["VASP strained the relaxed crystal, in r²SCAN."], "in_general": "The cell is strained slightly along each independent direction, its atoms are relaxed, and the elastic constants are read from the stresses, in the ground state's own method and magnetic order. The moduli are Hill's means for a dense polycrystal at 0 K. They say how a perfect crystal gives at first, and nothing of when it yields or breaks. Our DFT code, VASP or ABINIT gives the forces and stresses, and our own scripts fit the constants to them. Outside our DFT code they also relax the atoms, and they correct VASP's stress for its cutoff."}, "notes": ["VASP strained the relaxed crystal, in r²SCAN."], "structure": {"cell": {"a": 5.377, "c": 10.459}, "sites": [["Zn", "4a", 0, 0, 0], ["Si", "4b", 0, 0, 0.5], ["P", "8d", 0.2672, 0.25, 0.125]], "relaxed_in": "r²SCAN", "starting_structure": "a calculated one from the Open Quantum Materials Database"}, "values": {"bulk_modulus_in_GPa": 94, "shear_modulus_in_GPa": 60, "Young's_modulus_in_GPa": 149}, "notes_on_the_results": {"notes": ["Elastic constants in GPa (atoms relaxed under strains of about 1%, x along a and y in the plane of a and b): C₁₁ = 150, C₁₂ = 62.1, C₁₃ = 68.1, C₃₃ = 148, C₄₄ = 78.5, C₆₆ = 75.7.", "A polycrystal, by Hill's mean: bulk modulus 93.8 GPa, shear modulus 60.3 GPa, Young's modulus 149 GPa, Poisson's ratio 0.24."]}, "run_times": {"this_calculation": ["The learned potential PET-OMat, finite-difference Hessian to precondition DFT's relaxation, 4 runs (8 atoms): 7 to 10 s each on 4 vCPUs (AMD EPYC), summing to 34 s.", "VASP, r²SCAN relaxation in a fixed cell for the elastic constants, 4 runs (8 atoms, 147 k-points): from 78 s (2 steps) to 3.7 min (3 steps) on 16 vCPUs (AMD EPYC), summing to 9.8 min.", "Together these used 2.6 vCPU-hours."]}}